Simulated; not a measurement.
{"formula": "Ti5Al2Sn", "space_group": "I4/mcm", "property": "orbital make-up of the electronic states", "method": {"name": "r²SCAN, with Löwdin's projections of the states", "program": "our DFT code", "known_error": "In our tests on 61 crystals, our DFT code and VASP agreed within 0.05 eV on a centre and 1 point on a share nine times in ten, but another choice of orbitals often changes a share by 10 to 60% of itself, and typically moves a centre by 0.1 eV, or by 0.3 for an early metal's d and 0.7 for a metal's p."}, "notes": ["Our DFT code projects the states on free atoms' orbitals, made orthogonal by Löwdin's method, and our own script averages over energy, so counts and shares are approximate.", "A shell's centre is the mean energy of the middle 80% of its filled states, over all its element's atoms, and its marks are the means around their 10% and 90% points. Its count includes its share of the bonds, so a formally empty shell has one too.", "Energies are from the Fermi level, and states are counted down to −17 eV. A shell may have gaps between its marks, so its centre is a mean and needn't be a level. Weight in a distant band can pull a mark far out, and the centre too.", "Densities of states are of both spins, and are converged to about 5%, except beside narrow peaks and in dips. Those at the Fermi level are averaged over about 0.1 eV, so beside a steep edge they take in its tail.", "The rest of the states lies in shells that aren't named, such as most elements' outer s, or in no orbital, as between the atoms. Most metals' empty p shells aren't projected on, so their neighbours' counts and shares take in part of that weight.", "These states are calculated without spin–orbit coupling, which would split Sn 5p.", "The remaining notes are on the crystal's structure and ground state.", "r²SCAN can give a metal moments that are too large, or that the real one lacks, and can choose the wrong order."], "caution": "The crystal's structure or ground state is in some doubt; see the notes after the results.", "values": {"filled_shells": {"Ti 3d": {"electrons_per_atom": 2.9, "centre_eV": -1.33, "lower_mark_eV": -3.6, "upper_mark_eV": -0.3}, "Al 3p": {"electrons_per_atom": 2.5, "centre_eV": -2.38, "lower_mark_eV": -5.5, "upper_mark_eV": -0.8}, "Sn 5s": {"electrons_per_atom": 1.4, "centre_eV": -8.22, "lower_mark_eV": -9.0, "upper_mark_eV": -5.2}, "Sn 5p": {"electrons_per_atom": 3.2, "centre_eV": -2.96, "lower_mark_eV": -4.8, "upper_mark_eV": -1.3}}, "states_at_the_fermi_level_per_eV_per_atom": 0.77, "mean_states_per_eV_per_atom_in_ranges_from_the_fermi_level": {"−1.5 to 0 eV": 1.03, "−0.3 to 0 eV": 0.7, "0 to 0.3 eV": 0.82, "0 to 1.5 eV": 0.87}, "shares_at_the_fermi_level_percent": {"Ti 3d": 87, "Al 3p": 6, "Sn 5p": 2, "the rest": 5}, "states_at_the_fermi_level_per_eV_per_atom_of_its_element": {"Ti 3d": 1.06, "Al 3p": 0.19, "Sn 5s": 0.006, "Sn 5p": 0.12}}, "structure": {"cell": {"a": 7.022, "c": 11.403}, "sites": [["Ti", "4c", 0, 0, 0], ["Ti", "16l", 0.1582, 0.6582, 0.155], ["Al", "8h", 0.3636, 0.8636, 0], ["Sn", "4a", 0, 0, 0.25]], "relaxed_in": "r²SCAN", "starting_structure": "a calculated one from the Alexandria database"}, "ground_state": {"method": "r²SCAN", "program": "our DFT code", "energy_above_hull_meV_per_atom": 74, "magnetic_order": "ferrimagnetic", "kind_of_order_is_decided_in_this_method": false}, "notes_on_the_results": {"notes": ["Within 1.5 eV of the Fermi level the density of states, per eV and atom and averaged over about 0.1 eV, is highest (1.40) at the upper end of that range. Within 1.5 eV of the Fermi level it is lowest (0.66) at −0.25 eV.", "The remaining notes are on the crystal's structure and ground state.", "Another structure of this formula, one from Alexandria in space group I4/mmm, lies 62 meV per atom below the crystal.", "The magnetic order is undecided, since the lowest states are too close to rank with confidence.", "In its magnetic order, a distortion strains the crystal by up to 0.6% and shifts atoms by up to 0.07 Å, which is averaged out in the structure that is given."]}, "run_times": {"this_property": ["Our DFT code, r²SCAN single point with density of states (16 atoms, 6×6×6 k-mesh, 1,452-point k-mesh for the density of states, spin-polarised): 4.3 min on 16 vCPUs (Intel Xeon)."]}}